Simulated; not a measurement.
{"formula": "Bi4MnFe3O12", "space_group": "P1", "property": "magnetic ground state among collinear orders", "method": {"name": "r²SCAN+U (U = 1.7 eV on Mn and 2.5 eV on Fe)", "program": "dft", "known_error": "On oxides and halides with a U in our tests, it told rightly whether a magnet has a net moment or is an antiferromagnet in 158 of 184, missed measured ordered moments by 0.3 μB on average, and gave an order to 10 of 11 that really have none. Its competing phases and elements may have used one too. Put on one zero, their energies agreed within 0.13 meV per atom in nine of ten, but about one magnetic run in fifty ended in another state."}, "notes": ["The moments are spins alone, and a site's is that within a sphere whose radius is about 0.4 of its atom's shortest bond.", "A label such as Fe1 counts that element's sites, in the structure's order.", "The values with spin–orbit coupling rest on a further run, with no atom moved and the spins started along c. All the others leave it out.", "In our tests on oxides, the gap in r²SCAN with a U missed measured ones by 0.5 eV on average, and was about as often too wide as too narrow."], "caution": "Some of these results are doubtful; see the notes after them.", "structure": {"cell": {"a": 5.581, "b": 5.659, "c": 9.569, "alpha": 88.4, "beta": 73.52, "gamma": 60.9}, "sites": [["Bi", "1a", 0, 0, 0], ["Bi", "1a", -0.0013, 0.5124, 0.5019], ["Bi", "1a", 0.493, 0.2612, 0.7545], ["Bi", "1a", 0.5125, 0.7364, 0.2539], ["Mn", "1a", 0.8534, 0.0782, 0.3575], ["Fe", "1a", 0.3383, 0.323, 0.1134], ["Fe", "1a", 0.3346, 0.8403, 0.6125], ["Fe", "1a", 0.8312, 0.5876, 0.8629], ["O", "1a", 0.1218, 0.1301, 0.1957], ["O", "1a", 0.1501, -0.006, 0.4564], ["O", "1a", 0.1334, 0.6456, 0.7004], ["O", "1a", 0.1419, 0.1674, 0.7569], ["O", "1a", 0.144, 0.4839, 0.9661], ["O", "1a", 0.1613, 0.6285, 0.2645], ["O", "1a", 0.635, 0.4996, 0.4475], ["O", "1a", 0.6292, 0.6253, 0.7205], ["O", "1a", 0.6328, 0.9674, 0.9528], ["O", "1a", 0.6514, 0.0895, 0.2212], ["O", "1a", 0.6609, 0.9516, 0.5115], ["O", "1a", 0.6519, 0.4238, 0.0093]], "relaxed_in": "r²SCAN+U (U = 1.7 eV on Mn and 2.5 eV on Fe)", "starting_structure": "a calculated one from the Materials Project"}, "values": {"magnetic_order": "ferrimagnetic", "kind_of_order_is_decided_in_this_method": true, "net_moment_μB_per_formula_unit": 1.0, "magnetisation_T": 0.046, "site_moments_μB": {"Mn": -3.25, "Fe1": 3.87, "Fe2": 3.89, "Fe3": -3.88, "O1": 0.11, "O2": 0.11, "O3": 0.06, "O4": 0.07, "O5": 0.05, "O6": 0.1, "O9": -0.06, "O10": 0.06, "O11": 0.06, "O12": -0.04}, "with_spin_orbit": {"sizes_of_spin_moments_μB": {"Mn": 3.25, "Fe": 3.88}, "net_spin_moment_μB_per_formula_unit": 1.0}, "without_it_on_the_same_k_points": {"sizes_of_spin_moments_μB": {"Mn": 3.25, "Fe": 3.88}, "net_spin_moment_μB_per_formula_unit": 1.0}, "list_of_orders": [{"order": "the ground state's order (spins opposed in all of the Fe1–Mn pairs at 3.82 Å, all of the Fe2–Mn pairs at 3.87 Å, all of the Fe2–Fe3 pairs at 3.90 Å and all of the Fe1–Fe3 pairs at 4.04 Å)", "energy_meV_per_magnetic_atom": -151}, {"order": "spins opposed in none of the Fe1–Mn pairs at 3.82 Å, all of the Fe2–Mn pairs at 3.87 Å, all of the Fe2–Fe3 pairs at 3.90 Å and all of the Fe1–Fe3 pairs at 4.04 Å", "energy_meV_per_magnetic_atom": -117}, {"order": "spins opposed in none of the Fe1–Mn pairs at 3.82 Å, none of the Fe2–Mn pairs at 3.87 Å, all of the Fe2–Fe3 pairs at 3.90 Å and all of the Fe1–Fe3 pairs at 4.04 Å", "energy_meV_per_magnetic_atom": -116}, {"order": "Fe opposed to Mn (spins opposed in all of the Fe1–Mn pairs at 3.82 Å, all of the Fe2–Mn pairs at 3.87 Å, none of the Fe2–Fe3 pairs at 3.90 Å and none of the Fe1–Fe3 pairs at 4.04 Å)", "energy_meV_per_magnetic_atom": -39}, {"order": "parallel spins", "energy_meV_per_magnetic_atom": 0}]}, "ground_state": {"method": "r²SCAN+U", "program": "dft", "energy_above_hull_meV_per_atom": 17}, "notes_on_the_results": {"notes": ["By their coarse meshes of k-points, the list's energies can be several meV off.", "Spins are opposed in all of the Fe1–Mn pairs at 3.82 Å and in all of the Fe2–Mn pairs at 3.87 Å. The pairs that O bridges at over 140° are Fe–O–Mn at 3.82 to 4.17 Å (149 to 154°), all opposed; and Fe–O–Fe at 3.90 to 4.09 Å (154 to 159°), all opposed.", "This is the lowest state found from 48 collinear starts. The list's distances and energies, per Mn or Fe atom, are from rougher runs with fewer k-points, on one structure close to the final one. With the two compared states relaxed and with the full k-points, this state lies 138 meV per Mn or Fe atom below parallel spins. The list leaves out further states, from −92 up.", "The electrons with a U may settle in several states, and this is the lowest that a search found in this cell."]}}